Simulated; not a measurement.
{"formula": "BaMgWF7", "space_group": "P2_1/c", "property": "altermagnetism and spin splitting", "method": {"name": "r²SCAN+U (U = 3 eV on W)", "program": "dft", "known_error": "Its classing of a given order agreed with a second analysis for all 137 antiferromagnets in our tests, so it is as sure as the calculated order and structure."}, "notes": ["These values belong to the calculated collinear order, which may well not be the real one, and another order would have others.", "The values leave out spin–orbit coupling.", "The remaining notes are on the crystal's structure and ground state.", "The gap in r²SCAN+U may be too narrow, but a U on Mo or W can also open a gap in a crystal that is really a metal.", "The magnetic orders were compared without spin–orbit coupling, which is strong on W, and can change which is lowest.", "r²SCAN+U can choose the wrong magnetic order, or give one to a crystal that really has none."], "caution": "The crystal's structure or ground state is in some doubt; see the notes after the results.", "structure": {"cell": {"a": 5.593, "b": 10.131, "c": 9.777, "beta": 92.45}, "sites": [["Ba", "4e", 0.2361, 0.1729, 0.0042], ["Mg", "4e", 0.1844, 0.6098, 0.8084], ["W", "4e", 0.3052, 0.6107, 0.1822], ["F", "4e", 0.0099, 0.7184, 0.2467], ["F", "4e", 0.1002, 0.5397, 0.6316], ["F", "4e", 0.1308, 0.0623, 0.6226], ["F", "4e", 0.2391, 0.6989, 0.9898], ["F", "4e", 0.3683, 0.0408, 0.3762], ["F", "4e", 0.3953, 0.5408, 0.3737], ["F", "4e", 0.4711, 0.7139, 0.7455]], "relaxed_in": "r²SCAN+U (U = 3 eV on W)", "starting_structure": "a calculated one from the Alexandria database"}, "values": {"is_altermagnet": false, "largest_spin_moment_within_a_sphere_μB": 1.47, "best_other_order_less_best_altermagnet_meV_per_magnetic_atom": -0.5}, "ground_state": {"method": "r²SCAN+U", "program": "dft", "energy_above_hull_meV_per_atom": 42, "magnetic_order": "antiferromagnetic", "kind_of_order_is_decided_in_this_method": false}, "notes_on_the_results": {"notes": ["In the calculated order, spins are opposed in all of the W–W pairs at 4.81 Å and in all at 5.32 Å. The real crystal's pattern can be another.", "It isn't an altermagnet, since an inversion takes one spin's atoms to the other's, which makes the two spins' bands the same at every k-point. Of the orders that were searched, the best altermagnet lies 0.5 meV per W higher. That compares the best order of each sort on the structure and k-points of the search's rougher runs, and so leaves out what each gains by relaxing.", "The remaining notes are on the crystal's structure and ground state.", "The lowest calculated mixture of competing phases rests on the fitted energy of W, with which that metal's compounds are usually off by 0.1 eV for each of its atoms, and seldom by over 0.3. Alloys and other metal-rich compounds of W are left out in r²SCAN+U, and one of them might lower the mixture.", "The magnetic order is undecided, since the lowest states are too close to rank with confidence.", "The gap depends on the order: in r²SCAN+U and on the same k-points, another state, with a net moment of 1.5 μB per formula unit, has a gap that is 0.16 eV narrower.", "The ground state's band edges weren't searched for again with spin–orbit coupling, so its gap with that may be too wide."]}}